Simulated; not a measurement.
{"subject": "A step of wet etching: the Ge–Ge bond of GeH₂(GeH₃)–GeH₃, attacked in water by OH⁻ with N(CH₃)₄⁺, with 3 further water molecules", "context": "The cluster is a free molecule that stands for one site of germanium, with no lattice to hold it. The etchant is met in concentrated TMAH. Clusters and etchants are crossed systematically, so this needn't be a workable etch, and one step's rate isn't a film's etch rate.", "cluster_smiles": "[GeH3][GeH2:1][GeH3:2]", "etchant_smiles": "[OH-:3].C[N+](C)(C)C", "numbered_atoms": "1 is the centre, 2 leaves it, and 3 or an atom like it attacks. Protons on N, O, S and halogens are free to move, so the names are of the starting forms.", "total_charge": 0, "method": {"search": "A learned potential (OrbMol-v2), with a correction for the solvent that we fitted to DFT, searched at random for the complexes, intermediates and saddles, with protons passing directly or by way of the other molecules. It kept only paths on which the named etchant breaks the named bond, though a water may bind the centre too, and which leave the cluster's other bonds whole. So an attack by another of the molecules, on another bond or on a capping group may be faster. Most of that search ran on a quicker network that we taught to copy the potential, which then refined the lowest. All structures are closed shells, so no path by way of radicals, or of the solid's own electrons and holes, was searched.", "structures_and_vibrations": "B3LYP-D4 in PySCF, in a C-PCM continuum of water with SMD's radii (but at least 2 Å for metals), then converged the lowest candidates, followed each saddle downhill to both its ends by relaxations in short steps, and gave the vibrations, by differences of its forces. Its basis is def2-SVP on H to F, and def2-TZVP on heavier atoms without the main groups' f functions, with diffuse functions on N, chalcogens and halogens. Every structure, vibration and energy here is from DFT or beyond. ", "energies": "Final energies are single points by PySCF, in the def2-TZVPD basis with density fitting, in SMD's continuum of water at 25 °C, with SMD18's radii for Br and I and at least 2 Å for each metal. Elements past Kr have def2's scalar-relativistic core potentials, and there is no other relativity, no spin–orbit coupling and no counterpoise correction. The second continuum is C-PCM, with 1.2 times the van der Waals radii (1.32 Å for H, and at least 2.4 Å for metals) and no surface tensions. The values in a vacuum are on the same structures. There most ions with two or more negative charges don't bind their last electrons, which only the basis holds in. CCSD(T) is a composite estimate of its basis limit in a vacuum, with ωB97M-V's solvation energy added: Hartree–Fock in quadruple zeta, MP2's correlation extrapolated from triple and quadruple zeta (both by PySCF), and Psi4's DLPNO-CCSD(T) less its local MP2 in triple zeta, with its normal cut-offs, but for a tight one on pairs and looser ones on triples. The bases are jun-cc-pV(n+d)Z for H, B to F and Al to Cl, cc-pwCVnZ for the d block, and aug-cc-pwCVnZ less its highest diffuse shell for the heavier p block, with core potentials from Cu on. The d block's outer cores and the heavier p block's d shells are correlated, and other cores are frozen. On 14 small reactions of ours, the local approximation was 0.014 eV (0.6% of their mean size) from canonical CCSD(T) on average, and at most 0.04 eV (3%), and bound every complex a little too weakly.", "charges_and_bond_orders": "Charges, Wiberg's bond orders (both in intrinsic atomic orbitals) and frontier levels are ωB97M-V's in SMD. Atoms are numbered by their lines in that point's own structure, and angles are in degrees.", "free_energies": "A free energy adds to each method's energy the zero-point and thermal terms of a rigid rotor and harmonic oscillator, with Grimme's free-rotor entropy for soft modes, at 1 mol/L. Each state is the lowest arrangement that was found for it, with no symmetry number or entropy of conformers, so values are for one bond. Changes of conformer and of hydrogen bonds, the moves of protons away from an intermediate's centre or within the reactants' and products' complexes, and a metal's uptake of water are all taken to be fast.", "barriers_and_rates": "The barrier is the largest rise in free energy along the path, from the separate reactants, their complex, or any intermediate that is reached before that rise's top. B3LYP-D4, with estimated thermal terms, judges which minima off the path are so reached. But where such a minimum seemed deep enough to raise the barrier, and its way in lay within about 30 kJ/mol of that top, ωB97M-V at 25 °C settles it for all methods. Every method's barrier is along the path that is lowest by ωB97M-V, which needn't be its own lowest. Rates are Eyring's, with no tunnelling or recrossing. The continuum is that of pure water at 25 °C at every temperature, which is a rough stand-in for a hot or concentrated bath, and its own entropy is counted in the energy. Bringing molecules together costs a gas's entropy here, so a barrier from the separate reactants probably grows too fast with temperature, by roughly 15 kJ/mol in 100 K, and these rates give no reliable activation energy."}, "known_errors": "These calculations missed their check against measurements, in every method. On 31 measured rates of molecules in water, ωB97M-V's barriers are 13 kJ/mol (17%) off on average, which is over a hundredfold in rate. It orders 49 of 53 clearly different pairs of molecules' rates rightly, but its differences are about as far off as the measured ones are large. Against 19 etch rates of Si, Ge and their compounds, each taken as one site's barrier, it's 27 kJ/mol (30%) off, and orders only 16 of 21 clear pairs rightly, so it doesn't predict selectivities. Its 22 activation energies are 30 kJ/mol (51%) too low on average. No molecule tested an oxidation, fluoride's attack on Si, or any bond of Si or Ge but Si–O, and nothing tested HfO₂, ZrO₂, a low-k film or any III–V compound but AlN. For bonds of Ge, ωB97M-V rightly makes SiGe slower than Si in TMAH, but with a barrier 40 kJ/mol (46%) too high. That of Ge in H₂O₂ is 57 (83%) too high, which wrongly makes it slower than Si there, though it really etches far faster. Water's own path also runs in such a bath, so a barrier above water's doesn't mean that this etchant slows the step. In our own tests, three new searches in place of the one, with an earlier and less thorough way of following them up, moved 102 barriers by 4 kJ/mol (6%) on average, 13 of them by over 10, and by at most 26. Converging and vibrating the structures again in a triple-zeta basis on every atom moved 21 smaller cases' barriers by 1.2 kJ/mol (1.4%) on average, and by at most 4. The forces leave out the grid's response. Adding it, on a finer grid, moved 34 structures' free energies by 0.3 kJ/mol on average (0.4% of a typical barrier), and by at most 3.", "separate_reactants": {"about": "The zero of every level is the cluster alone at 1 mol/L, and the etchant together with its waters at 1 mol/L, each in the continuum. That leaves out the coming together of C₄H₁₂N⁺ and OH⁻ from a dilute bath, whose free energy is +6 kJ/mol by ωB97M-V at 1 mol/L, from three waters round each.", "cluster": {"centre": "Ge2", "centre's_charge": 0.15, "centre's_neighbours": [{"atoms": "Ge2–Ge3", "group": "GeH₃, which leaves", "length_ang": 2.437, "bond_order": 0.99, "charge": 0.28}, {"atoms": "Ge2–Ge1", "group": "GeH₃", "length_ang": 2.437, "bond_order": 0.99, "charge": 0.28, "angle_from_the_leaving_atom": 111}, {"atoms": "Ge2–H7", "group": "H", "length_ang": 1.546, "bond_order": 0.97, "charge": -0.08, "angle_from_the_leaving_atom": 110}, {"atoms": "Ge2–H8", "group": "H", "length_ang": 1.546, "bond_order": 0.97, "charge": -0.08, "angle_from_the_leaving_atom": 110}], "highest_filled_eV": -9.348, "lowest_empty_eV": 1.337}, "etchant_with_its_waters": {"molecules": "C₄H₁₂N⁺ + OH⁻ + 3 H₂O", "highest_filled_eV": -9.823}}, "mechanism": "direct: no adduct of the new group was found to lie on the path", "lowest_path_found": [{"point": "the reactants' complex", "molecules": "C₄H₁₂N⁺ + Ge₃H₈ + OH⁻ + 3 H₂O", "free_energy_at_25_C_kJ_per_mol": {"ωB97M-V": 20.2, "PBE0-D3(BJ)": 19.4, "r²SCAN-D4": 23.7, "LC-ωPBE-D3(BJ)": 18.2, "ωB97M-V in C-PCM": 36.4}, "energy_without_thermal_terms_by_ωB97M-V_kJ_per_mol": -31.8, "centre": "Ge2", "centre's_charge": 0.14, "centre's_neighbours": [{"atoms": "Ge2–Ge3", "group": "GeH₃, which leaves", "length_ang": 2.436, "bond_order": 1.0, "charge": 0.27}, {"atoms": "Ge2–Ge1", "group": "GeH₃", "length_ang": 2.441, "bond_order": 0.99, "charge": 0.27, "angle_from_the_leaving_atom": 112}, {"atoms": "Ge2–H16", "group": "H", "length_ang": 1.546, "bond_order": 0.96, "charge": -0.08, "angle_from_the_leaving_atom": 109}, {"atoms": "Ge2–H17", "group": "H", "length_ang": 1.546, "bond_order": 0.97, "charge": -0.07, "angle_from_the_leaving_atom": 109}], "imaginary_modes_counted_as_real_per_cm": ["7i"]}, {"point": "held point 1", "what": "No lower saddle was found for this part, in which Ge2–O4 forms, Ge2–Ge3 breaks and H37 moves from O4 to O12. In its place this is the structure relaxed with Ge2–Ge3 held apart, from which DFT falls to the bonded side when it's let go.", "force_left_on_that_bond_eV_per_ang": 0.1, "free_energy_at_25_C_kJ_per_mol": {"ωB97M-V": 81.0, "PBE0-D3(BJ)": 92.6, "r²SCAN-D4": 95.7, "LC-ωPBE-D3(BJ)": 100.7, "ωB97M-V in C-PCM": 79.0}, "energy_without_thermal_terms_by_ωB97M-V_kJ_per_mol": 27.7, "centre": "Ge2", "centre's_charge": 0.66, "centre's_neighbours": [{"atoms": "Ge2–Ge3", "group": "GeH₃, which leaves", "length_ang": 3.997, "bond_order": 0.07, "charge": -0.45}, {"atoms": "Ge2–Ge1", "group": "GeH₃", "length_ang": 2.433, "bond_order": 0.98, "charge": 0.26, "angle_from_the_leaving_atom": 73}, {"atoms": "Ge2–O4", "group": "OH", "length_ang": 1.86, "bond_order": 0.68, "charge": -0.85, "hydrogen_bonds_accepted": 1, "angle_from_the_leaving_atom": 176}, {"atoms": "Ge2–H16", "group": "H", "length_ang": 1.541, "bond_order": 0.94, "charge": -0.1, "angle_from_the_leaving_atom": 76}, {"atoms": "Ge2–H17", "group": "H", "length_ang": 1.539, "bond_order": 0.93, "charge": -0.1, "angle_from_the_leaving_atom": 78}]}, {"point": "intermediate 1", "what": "an intermediate with the bond broken and a new group on the centre", "molecules": "C₄H₁₂N⁺ + Ge₂H₆O + GeH₃⁻ + 3 H₂O", "free_energy_at_25_C_kJ_per_mol": {"ωB97M-V": 74.0, "PBE0-D3(BJ)": 79.5, "r²SCAN-D4": 81.0, "LC-ωPBE-D3(BJ)": 91.4, "ωB97M-V in C-PCM": 72.7}, "energy_without_thermal_terms_by_ωB97M-V_kJ_per_mol": 16.6, "centre": "Ge2", "centre's_charge": 0.67, "centre's_neighbours": [{"atoms": "Ge2–Ge3", "group": "GeH₃, which leaves", "length_ang": 4.4, "bond_order": 0, "charge": -0.4}, {"atoms": "Ge2–Ge1", "group": "GeH₃", "length_ang": 2.435, "bond_order": 0.97, "charge": 0.26, "angle_from_the_leaving_atom": 129}, {"atoms": "Ge2–O10", "group": "OH", "length_ang": 1.838, "bond_order": 0.72, "charge": -0.82, "hydrogen_bonds_accepted": 2, "angle_from_the_leaving_atom": 44}, {"atoms": "Ge2–H16", "group": "H", "length_ang": 1.544, "bond_order": 0.94, "charge": -0.1, "angle_from_the_leaving_atom": 116}, {"atoms": "Ge2–H17", "group": "H", "length_ang": 1.539, "bond_order": 0.95, "charge": -0.09, "angle_from_the_leaving_atom": 62}]}, {"point": "saddle 1", "what": "Between the two ends of its descents, H35 moves from O10 to Ge3.", "unstable_mode_per_cm": "1334i", "that_mode_mostly_changes": ["O10–H35", "Ge3–H35"], "free_energy_at_25_C_kJ_per_mol": {"ωB97M-V": 100.5, "PBE0-D3(BJ)": 96.7, "r²SCAN-D4": 89.3, "LC-ωPBE-D3(BJ)": 107.2, "ωB97M-V in C-PCM": 94.0}, "energy_without_thermal_terms_by_ωB97M-V_kJ_per_mol": 55.0, "centre": "Ge2", "centre's_charge": 0.67, "centre's_neighbours": [{"atoms": "Ge2–Ge3", "group": "GeH₄, which leaves", "length_ang": 4.204, "bond_order": 0, "charge": -0.05}, {"atoms": "Ge2–Ge1", "group": "GeH₃", "length_ang": 2.442, "bond_order": 0.96, "charge": 0.23, "angle_from_the_leaving_atom": 130}, {"atoms": "Ge2–O10", "group": "O", "length_ang": 1.798, "bond_order": 0.82, "charge": -0.91, "hydrogen_bonds_accepted": 3, "angle_from_the_leaving_atom": 42}, {"atoms": "Ge2–H16", "group": "H", "length_ang": 1.551, "bond_order": 0.92, "charge": -0.12, "angle_from_the_leaving_atom": 118}, {"atoms": "Ge2–H17", "group": "H", "length_ang": 1.548, "bond_order": 0.93, "charge": -0.12, "angle_from_the_leaving_atom": 67}], "other_changing_bonds": [{"atoms": "Ge3–H35", "length_ang": 1.772, "bond_order": 0.63}, {"atoms": "O10–H35", "length_ang": 1.328, "bond_order": 0.32}], "other_imaginary_modes_counted_as_real_per_cm": ["10i"]}, {"point": "the products' complex", "molecules": "C₄H₁₂N⁺ + Ge₂H₅O⁻ + GeH₄ + 3 H₂O", "free_energy_at_25_C_kJ_per_mol": {"ωB97M-V": 31.0, "PBE0-D3(BJ)": 40.8, "r²SCAN-D4": 34.2, "LC-ωPBE-D3(BJ)": 31.3, "ωB97M-V in C-PCM": 36.0}, "energy_without_thermal_terms_by_ωB97M-V_kJ_per_mol": -12.2, "centre": "Ge2", "centre's_charge": 0.68, "centre's_neighbours": [{"atoms": "Ge2–Ge3", "group": "GeH₄, which leaves", "length_ang": 6.279, "bond_order": 0, "charge": 0.39}, {"atoms": "Ge2–Ge1", "group": "GeH₃", "length_ang": 2.447, "bond_order": 0.95, "charge": 0.2}, {"atoms": "Ge2–O4", "group": "O", "length_ang": 1.776, "bond_order": 0.88, "charge": -0.97, "hydrogen_bonds_accepted": 3}, {"atoms": "Ge2–H16", "group": "H", "length_ang": 1.554, "bond_order": 0.91, "charge": -0.13}, {"atoms": "Ge2–H17", "group": "H", "length_ang": 1.557, "bond_order": 0.91, "charge": -0.13}]}], "barrier": {"at_25_C_kJ_per_mol": {"ωB97M-V": 100.5, "PBE0-D3(BJ)": 96.7, "r²SCAN-D4": 95.7, "LC-ωPBE-D3(BJ)": 107.2, "ωB97M-V in C-PCM": 94.0}, "range_over_the_methods_kJ_per_mol": 13.2, "that_range_as_percent_of_ωB97M-V's_barrier": 13, "by_ωB97M-V_it_runs": "from the separate reactants to saddle 1", "its_parts_by_ωB97M-V_kJ_per_mol": {"energy_in_a_vacuum": 2.4, "the_continuum": 52.6, "zero_point_energy": -6.4, "thermal_enthalpy": 1.0, "minus_T_times_entropy": 50.9}, "the_same_rise_by_the_structures'_B3LYP-D4_kJ_per_mol": 102.6}, "rates": [{"celsius": 25, "barrier_by_ωB97M-V_kJ_per_mol": 100.5, "log10_of_the_rate_per_second_with_1_mol_per_L_of_etchant_with_its_parts_together": {"ωB97M-V": -4.8, "PBE0-D3(BJ)": -4.1, "r²SCAN-D4": -4.0, "LC-ωPBE-D3(BJ)": -6.0, "ωB97M-V in C-PCM": -3.7}}, {"celsius": 80, "barrier_by_ωB97M-V_kJ_per_mol": 110.5, "log10_of_the_rate_per_second_with_1_mol_per_L_of_etchant_with_its_parts_together": {"ωB97M-V": -3.5, "PBE0-D3(BJ)": -2.9, "r²SCAN-D4": -2.6, "LC-ωPBE-D3(BJ)": -4.5, "ωB97M-V in C-PCM": -2.5}}], "net_reaction": {"about": "That bond's reaction with the neutral reagent, between separate molecules in the continuum with no explicit water, each at 1 mol/L but for water, which is pure. Against eight measured equilibria, ωB97M-V's net reactions are 28 kJ/mol (109%) too favourable for the four in which HF replaces a borate's OH, and 6 (47%) off on average for the rest.", "smiles": "O + [GeH3][GeH2][GeH3] >> [GeH4] + [OH][GeH2][GeH3]", "free_energy_at_25_C_kJ_per_mol": {"ωB97M-V": 8.3, "PBE0-D3(BJ)": 20.3, "r²SCAN-D4": 10.3, "LC-ωPBE-D3(BJ)": 12.8, "CCSD(T)": 15.0, "ωB97M-V in C-PCM": 9.5}, "energy_without_thermal_terms_by_ωB97M-V_kJ_per_mol": 27.6}, "other_saddles_or_held_points": {"about": "These are the structures' own B3LYP-D4 energies, with no thermal terms, above the reactants' complex. None is on the paths above.", "list": [{"between": ["intermediate 1", "an adduct"], "is_a_saddle": true, "energy_kJ_per_mol": 75.1, "changing_bonds_ang": ["Ge–Ge 2.95", "Ge–O 1.97"]}]}, "starts_in_the_search": 8553, "series": ["Ge–GeH₃, with H or GeH₃ on the centre, in which what changes is the number of GeH₃ groups on the centre", "Ge(GeH₃)–GeH₃, with H or OH on the centre, in which what changes is the number of OH groups on the centre", "Ge(GeH₃)–GeH₃, with H or F on the centre, in which what changes is the number of F groups on the centre", "MH₂ with two M′H₃ groups, one of which leaves, in which what changes is the elements M and M′", "GeH₂(GeH₃)–GeH₃ with each etchant"], "structures_ang": {"the separate cluster": ["Ge 0.078 -1.775 1.013", "Ge -0.942 0.286 0.205", "Ge 0.616 1.564 -1.163", "H 1.325 -1.458 1.865", "H -0.905 -2.591 1.881", "H 0.518 -2.656 -0.175", "H -2.202 -0.053 -0.624", "H -1.400 1.145 1.406", "H -0.028 2.865 -1.689", "H 1.074 0.728 -2.376", "H 1.867 1.945 -0.344"], "the reactants' complex": ["Ge -1.735 -2.170 -2.346", "Ge -3.140 -0.543 -1.190", "Ge -3.306 -1.015 1.194", "O -1.263 2.528 0.934", "C 1.253 0.005 2.131", "N 1.537 -0.853 0.935", "C 0.878 -0.258 -0.273", "C 3.017 -0.923 0.709", "C 1.001 -2.232 1.170", "O 2.810 3.078 0.005", "O 0.391 3.284 -0.942", "O -0.068 1.690 -2.964", "H -0.902 -2.988 -1.341", "H -0.764 -1.479 -3.326", "H -2.611 -3.154 -3.151", "H -2.575 0.882 -1.388", "H -4.555 -0.552 -1.813", "H -4.358 -0.110 1.871", "H -1.954 -0.790 1.895", "H -3.723 -2.485 1.417", "H -1.802 1.834 0.527", "H 0.168 0.045 2.279", "H 1.647 1.009 1.938", "H 1.745 -0.440 3.003", "H 1.278 0.749 -0.426", "H 1.095 -0.894 -1.138", "H -0.201 -0.214 -0.094", "H 3.389 0.093 0.535", "H 3.205 -1.554 -0.168", "H 3.486 -1.356 1.600", "H -0.081 -2.161 1.330", "H 1.493 -2.650 2.057", "H 1.216 -2.845 0.287", "H 1.860 3.173 -0.352", "H 2.704 2.835 0.935", "H 0.193 4.200 -1.184", "H -0.631 2.828 0.196", "H 0.094 2.319 -2.181", "H -0.789 1.113 -2.672"], "held point 1": ["Ge 1.046 1.925 -1.889", "Ge -0.740 3.034 -0.662", "Ge -2.457 0.229 -2.933", "O 0.168 4.331 0.315", "C -0.872 -0.724 0.696", "N -0.731 -2.208 0.539", "C -2.090 -2.840 0.529", "C -0.033 -2.510 -0.754", "C 0.071 -2.758 1.679", "O 1.878 0.994 2.478", "O 3.105 -0.567 0.547", "O 2.421 3.487 1.527", "H 1.059 0.412 -1.622", "H 2.398 2.519 -1.438", "H 0.881 2.167 -3.400", "H -1.736 3.820 -1.536", "H -1.489 2.179 0.376", "H -3.351 0.280 -4.270", "H -1.331 -0.705 -3.595", "H -3.268 -1.018 -2.319", "H -0.430 4.838 0.886", "H -1.393 -0.522 1.639", "H -1.448 -0.336 -0.152", "H 0.127 -0.277 0.708", "H -2.586 -2.611 1.479", "H -1.969 -3.923 0.412", "H -2.659 -2.424 -0.311", "H -0.629 -2.098 -1.576", "H 0.957 -2.041 -0.731", "H 0.060 -3.598 -0.852", "H -0.452 -2.526 2.615", "H 1.060 -2.287 1.667", "H 0.161 -3.843 1.551", "H 2.310 0.918 3.342", "H 2.078 1.916 2.171", "H 2.579 -0.406 -0.251", "H 1.593 3.820 1.091", "H 3.052 3.378 0.799", "H 2.658 -0.028 1.243"], "intermediate 1": ["Ge -0.480 -2.586 1.985", "Ge 0.864 -2.568 -0.045", "Ge 1.470 0.708 -2.920", "O 1.725 0.577 2.145", "C -1.058 1.238 0.246", "N -2.282 1.019 -0.591", "C -2.368 2.087 -1.640", "C -3.499 1.073 0.280", "C -2.198 -0.324 -1.252", "O 1.817 -0.997 -0.066", "O 4.325 0.226 2.935", "O 4.521 -1.299 0.543", "H -0.891 -4.035 2.314", "H 0.348 -2.028 3.160", "H -1.751 -1.733 1.827", "H 1.929 -3.685 -0.046", "H 0.057 -2.608 -1.355", "H 2.576 0.871 -4.068", "H 0.270 0.412 -3.936", "H 1.161 2.276 -2.817", "H 1.710 0.014 1.327", "H -1.012 0.450 1.005", "H -1.130 2.224 0.719", "H -0.179 1.186 -0.407", "H -1.470 2.031 -2.267", "H -2.425 3.061 -1.140", "H -3.267 1.912 -2.242", "H -3.417 0.287 1.040", "H -4.384 0.909 -0.346", "H -3.544 2.061 0.755", "H -2.140 -1.091 -0.472", "H -1.297 -0.348 -1.875", "H -3.096 -0.465 -1.866", "H 1.112 0.139 2.753", "H 1.711 -0.501 -0.934", "H 3.379 0.415 2.712", "H 4.770 1.086 2.890", "H 3.578 -1.216 0.274", "H 4.567 -0.779 1.374"], "saddle 1": ["Ge -0.637 -2.564 2.094", "Ge 0.833 -2.513 0.145", "Ge 1.635 0.604 -2.561", "O 1.662 0.525 2.280", "C -1.134 1.283 0.440", "N -2.278 1.114 -0.515", "C -2.203 2.171 -1.575", "C -3.572 1.240 0.229", "C -2.197 -0.240 -1.152", "O 1.765 -0.976 0.102", "O 4.459 0.393 2.444", "O 4.401 -1.240 0.153", "H 0.110 -2.040 3.341", "H -1.897 -1.698 1.900", "H -1.095 -4.009 2.392", "H 1.842 -3.690 0.209", "H 0.040 -2.629 -1.180", "H 2.924 0.538 -3.458", "H 0.527 0.232 -3.609", "H 1.428 2.157 -2.453", "H 1.202 -0.005 2.948", "H -1.200 0.501 1.203", "H -1.207 2.276 0.898", "H -0.198 1.186 -0.120", "H -1.251 2.063 -2.107", "H -2.262 3.153 -1.092", "H -3.045 2.032 -2.264", "H -3.614 2.235 0.689", "H -3.607 0.461 1.000", "H -4.397 1.112 -0.482", "H -2.251 -0.999 -0.363", "H -1.243 -0.317 -1.686", "H -3.037 -0.347 -1.849", "H 1.657 -0.051 1.454", "H 1.673 -0.310 -1.043", "H 3.482 0.497 2.499", "H 4.569 -0.166 1.642", "H 3.398 -1.169 0.103", "H 4.719 -0.812 -0.656"], "the products' complex": ["Ge -0.853 -1.530 2.478", "Ge 0.140 -2.930 0.733", "Ge -2.705 2.605 1.570", "O -0.423 -2.459 -0.884", "C 1.324 2.530 0.885", "N 1.462 1.579 -0.266", "C 0.099 1.155 -0.726", "C 2.237 0.374 0.175", "C 2.182 2.253 -1.392", "O 1.353 -1.813 -2.679", "O -1.460 -4.403 -2.300", "O -2.604 -1.022 -1.014", "H -0.331 -0.080 2.442", "H -2.391 -1.474 2.344", "H -0.534 -2.100 3.881", "H 1.689 -2.840 0.797", "H -0.248 -4.414 1.001", "H -3.985 3.220 2.164", "H -1.640 2.475 2.671", "H -2.178 3.509 0.444", "H 0.676 -2.071 -1.968", "H 0.756 3.404 0.547", "H 0.789 2.019 1.693", "H 2.327 2.826 1.213", "H -0.457 2.049 -1.033", "H -0.409 0.659 0.107", "H 0.214 0.464 -1.567", "H 3.233 0.700 0.495", "H 1.702 -0.097 1.006", "H 2.312 -0.320 -0.670", "H 3.173 2.561 -1.038", "H 2.277 1.541 -2.220", "H 1.599 3.128 -1.705", "H -3.028 1.212 1.006", "H 1.369 -2.564 -3.288", "H -2.320 -4.600 -1.901", "H -1.072 -3.665 -1.725", "H -2.530 -0.326 -0.346", "H -1.747 -1.557 -0.929"]}, "run_times": ["search by a learned potential (OrbMol-v2) plus a model of solvation (39 atoms): 936 s on 32 vCPUs (AMD EPYC).", "convergence of saddles, with the descents to their ends, by B3LYP-D4 in C-PCM water, in PySCF, 4 runs (39 atoms): 2,068 to 3,037 s each on 16 vCPUs (AMD EPYC, Intel Xeon).", "relaxation of the lowest candidates by B3LYP-D4 in C-PCM water, in PySCF, 3 runs (39 atoms): 1,070 to 1,284 s each on 16 vCPUs (AMD EPYC).", "vibrations by B3LYP-D4 in C-PCM water, in PySCF, 5 runs (39 atoms): 1,414 to 2,758 s each on 32 vCPUs (AMD EPYC, Intel Xeon).", "def2-TZVPD single points in PySCF, in four functionals in SMD water, and in ωB97M-V also in C-PCM and a vacuum, 7 runs (39 atoms): 1,458 to 2,271 s each on 8 vCPUs (AMD EPYC, Intel Xeon).", "search by a learned potential (OrbMol-v2) plus a model of solvation, 2 runs (11 to 28 atoms): 83 to 2,044 s each on 16 vCPUs (AMD EPYC).", "relaxation of the lowest candidates by B3LYP-D4 in C-PCM water, in PySCF, 4 runs (3 to 11 atoms): 17 to 58 s each on 4 vCPUs (AMD EPYC).", "vibrations by B3LYP-D4 in C-PCM water, in PySCF, 4 runs (3 to 11 atoms): 7 to 227 s each on 4 vCPUs (AMD EPYC).", "relaxation of the lowest candidates by B3LYP-D4 in C-PCM water, in PySCF (28 atoms): 419 s on 8 vCPUs (AMD EPYC).", "vibrations by B3LYP-D4 in C-PCM water, in PySCF (28 atoms): 659 s on 16 vCPUs (AMD EPYC).", "search by a learned potential (OrbMol-v2) plus a model of solvation, 3 runs (3 to 9 atoms): 10 to 26 s each on 4 vCPUs (AMD EPYC).", "def2-TZVPD single points in PySCF, in four functionals in SMD water, and in ωB97M-V also in C-PCM and a vacuum, 5 runs (3 to 28 atoms): 18 to 758 s each on 4 vCPUs (AMD EPYC)."]}